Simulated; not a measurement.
{"formula": "BiI3", "space_group": "R-3", "property": "Seebeck coefficient against doping and temperature", "of": {"carriers": "electrons"}, "method": {"name": "Boltzmann equation at a constant relaxation time, on r²SCAN's bands with spin–orbit coupling and without rVV10", "program": "The DFT code and BoltzTraP2 26.3.1", "known_error": "In our only tests with gaps over 1 eV in r²SCAN, on three oxides and TiCoSb, whose gaps reach 2.2 eV, it fell short of all 14 measured coefficients, typically by a third."}, "notes": ["BoltzTraP2 interpolated the bands from 108 k-points that symmetry leaves distinct, and misses further points near the edges by about 1 meV.", "Each mass is that of one parabolic band with as many electrons and the same conductivity or Seebeck coefficient.", "The values without an axis are for grains of all orientations side by side.", "While one sign of carrier conducts, the coefficient depends on how the relaxation time changes with energy, and not on its length. The second set of values has scattering in proportion to the density of states, which in doped crystals missed measurements by more, nearly always falling short, and sometimes had the wrong sign.", "The highest power factor is sought among the dopings of 10¹⁷ to 10²¹ per cm³ that give the coefficient the carriers' own sign, and leave the Fermi level within 0.5 eV of the gap.", "Doping only moves the Fermi level in the static crystal's bands, which is crude at 10²¹ per cm³. Phonon drag and polarons are left out, and whether the crystal can be so doped or so heated isn't calculated.", "The remaining notes are on the crystal's structure and ground state.", "Without spin–orbit coupling, the gap in r²SCAN+rVV10 of a compound of Pb, Bi or Po can be far wider than the real one, as it is in PbTe and Bi₂Te₃.", "With spin–orbit coupling a gap in r²SCAN+rVV10 is usually too narrow, so it needn't be nearer the real one than the gap without."], "caution": "Some of these results are doubtful; see the notes after them.", "structure": {"cell": {"a": 7.55, "c": 20.871}, "sites": [["Bi", "6c", 0, 0, 0.1666], ["I", "18f", 0.0033, 0.3353, 0.9198]], "relaxed_in": "r²SCAN+rVV10", "starting_structure": "a measured one from the Crystallography Open Database"}, "values": {"net_doping_per_cm3": [1e+18, 1e+19, 1e+20, 1e+21], "seebeck_coefficient_microvolt_per_K": {"300 K": [-527, -330, -149, -30], "600 K": [-612, -414, -221, -57], "900 K": [-654, -456, -260, -77]}, "seebeck_coefficient_with_scattering_by_density_of_states_microvolt_per_K": {"300 K": [-473, -280, -114, -9], "600 K": [-566, -369, -179, -21], "900 K": [-611, -413, -218, -36]}, "seebeck_coefficient_by_axis_microvolt_per_K": {"a": {"300 K": [-530, -333, -150, -29], "600 K": [-612, -415, -221, -55], "900 K": [-654, -456, -260, -75]}, "c": {"300 K": [-507, -312, -140, -36], "600 K": [-605, -407, -218, -65], "900 K": [-654, -457, -262, -86]}}, "conductivity_over_relaxation_time_1e18_per_ohm_m_s": {"300 K": [0.03, 0.29, 2.8, 20], "600 K": [0.026, 0.26, 2.5, 19], "900 K": [0.023, 0.23, 2.2, 17]}, "conductivity_over_relaxation_time_by_axis_1e18_per_ohm_m_s": {"a": {"300 K": [0.038, 0.38, 3.6, 27], "600 K": [0.034, 0.34, 3.3, 25], "900 K": [0.03, 0.3, 2.9, 22]}, "c": {"300 K": [0.013, 0.13, 1.1, 7.9], "600 K": [0.01, 0.1, 0.98, 7.5], "900 K": [0.009, 0.089, 0.86, 6.7]}}, "undoped_seebeck_coefficient_microvolt_per_K": {"900 K": -477}, "undoped_seebeck_coefficient_with_scattering_by_density_of_states_microvolt_per_K": {"900 K": -799}, "undoped_seebeck_coefficient_by_axis_microvolt_per_K": {"a": {"900 K": -517}, "c": {"900 K": -253}}, "undoped_conductivity_over_relaxation_time_1e18_per_ohm_m_s": {"900 K": 0.0011}, "undoped_conductivity_over_relaxation_time_by_axis_1e18_per_ohm_m_s": {"a": {"900 K": 0.0013}, "c": {"900 K": 0.00049}}, "undoped_carriers_of_each_sign_per_cm3": {"900 K": 3.6e+16}, "fermi_level_above_the_conduction_band_bottom_eV": {"300 K": [-0.09, -0.03, 0.04, 0.25], "600 K": [-0.25, -0.13, 0.01, 0.24], "900 K": [-0.42, -0.24, -0.05, 0.22]}, "conductivity_mass_in_electron_masses": {"300 K": [0.95, 0.96, 1.0, 1.4], "600 K": [1.1, 1.1, 1.1, 1.5], "900 K": [1.2, 1.2, 1.3, 1.7]}, "seebeck_mass_in_electron_masses": {"300 K": [1.3, 1.3, 1.3, 0.99], "600 K": [1.2, 1.2, 1.2, 0.96], "900 K": [1.2, 1.2, 1.1, 0.89]}, "highest_power_factor_over_relaxation_time_1e10_W_per_m_K2_s": {"300 K": 6.1, "600 K": 13, "900 K": 18}, "doping_at_that_power_factor_per_cm3": {"300 K": 1e+20, "600 K": 2e+20, "900 K": 3e+20}, "seebeck_coefficient_at_that_power_factor_microvolt_per_K": {"300 K": -146, "600 K": -164, "900 K": -175}, "gap_of_these_bands_eV": 1.51}, "ground_state": {"method": "r²SCAN+rVV10", "program": "dft", "energy_above_hull_meV_per_atom": 0, "magnetic_order": "none"}, "notes_on_the_results": {"notes": ["The bands have a gap of 1.51 eV, against a gap of 2.74 eV without spin–orbit coupling.", "Within 0.3 eV of their bottom, the conduction bands have minima at a point near k = (0, 0, 0.5) (2 valleys). Here k is in the reciprocal axes of the conventional cell. Valleys with a barrier of under 15 meV between them count as one.", "The undoped values hang on the gap, and the coefficient above all on the assumption that electrons and holes have the same relaxation time. At 900 K they hold only for a perfect crystal, since a real one's defects can outnumber so few carriers. At 900 K the coefficient can be tens of μV/K off, since the sums count no state over 18 kT from the Fermi level. At 300 and 600 K the gap is too wide for the sums to give them."]}, "run_times": {"this_property": ["r²SCAN single point, 2 runs (8 atoms): 5 s (3×3×3 k-mesh) and 10 s (5×5×5 k-mesh) on 4 vCPUs (AMD EPYC).", "r²SCAN single point with band energies, 3 runs (8 atoms, 3×3×3 k-mesh): from 9 s (bands at 25 k-points) to 12 s (bands at 52 k-points) on 4 vCPUs (AMD EPYC), summing to 32 s.", "r²SCAN+SOC single point with band energies, 3 runs (8 atoms, 3×3×3 k-mesh): from 8 s (bands at 11 k-points) to 30 s (bands at 98 k-points) on 16 vCPUs (AMD EPYC), summing to 51 s.", "BoltzTraP2, band interpolation and Boltzmann transport (8 atoms, 11 bands, 108 irreducible k-points): 7 s on 4 vCPUs (Intel Xeon).", "BoltzTraP2, band interpolation and search for valleys (8 atoms, 11 bands, 108 irreducible k-points): 4 s on 4 vCPUs (Intel Xeon).", "Together these used 17 vCPU-minutes."]}}